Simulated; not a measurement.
{"formula": "Ca4LaO(BO3)3", "space_group": "Cm", "property": "relaxed structure and ground state", "method": {"name": "PBE0", "program": "dft", "in_general": "The crystal is relaxed with density functional theory in a plane-wave PAW code, using PBE0, a hybrid functional with a quarter of exact exchange, with spin. DFT starts from a learned potential's guess (PET-MAD or PET-OMat) where that lies near the starting structure, and from the starting structure too where the guess goes far. A few collinear magnetic orders are tried wherever a moment survives, and the relaxation keeps the starting symmetry unless such an order lowers it. All this is at 0 K, for perfectly ordered crystals, without zero-point energy, spin–orbit coupling, a Hubbard U or long-range dispersion forces. Here r²SCAN relaxes each crystal first and searches its magnetic orders. PBE0 then relaxes it again on a coarser k-mesh, and its energy is corrected to the usual mesh by the change that r²SCAN shows between the two. In HSE06, where we tested it, that leaves an error of about 2 meV per atom in an insulator, and up to 20 in a metal. Where both functionals give a crystal no moments and a gap of over 0.15 eV, and r²SCAN shows that the coarser mesh displaces its structure, that is corrected in the same way."}, "structure": {"cell": {"a": 8.154, "b": 16.072, "c": 3.632, "beta": 101.46}, "sites": [["Ca", "4b", 0, 0.1142, 0], ["Ca", "4b", 0.1283, 0.3191, 0.3389], ["La", "2a", 0.3538, 0, 0.6678], ["B", "2a", 0.7405, 0, 0.3766], ["B", "4b", 0.3115, 0.1961, 0.7561], ["O", "2a", 0.1753, 0, 0.0847], ["O", "2a", 0.568, 0, 0.2823], ["O", "4b", 0.1592, 0.1691, 0.5584], ["O", "4b", 0.3207, 0.2711, 0.9392], ["O", "4b", 0.3252, 0.4256, 0.4235], ["O", "4b", 0.4534, 0.1485, 0.7646]], "relaxed_in": "PBE0", "starting_structure": "a measured one from the Crystallography Open Database", "before_relaxation": {"space_group": "Cm", "cell": {"a": 8.183, "b": 16.11, "c": 3.623, "beta": 101.36}, "sites": [["Ca", "4b", 0, 0.1138, 0], ["Ca", "4b", 0.124, 0.32, 0.3307], ["La", "2a", 0.3505, 0, 0.6651], ["B", "2a", 0.7419, 0, 0.3761], ["B", "4b", 0.3127, 0.1954, 0.7531], ["O", "2a", 0.1752, 0, 0.0811], ["O", "2a", 0.5707, 0, 0.2791], ["O", "4b", 0.1591, 0.1699, 0.5582], ["O", "4b", 0.3238, 0.2703, 0.9421], ["O", "4b", 0.3274, 0.4256, 0.4252], ["O", "4b", 0.454, 0.1478, 0.7587]]}}, "values": {"volume_Å3_per_atom": 12.96, "density_g_per_cm3": 3.5, "formation_energy_eV_per_atom": -3.094, "band_gap_eV": 6.75, "least_direct_gap_eV": 6.75, "magnetic_order": "none"}, "measured": ["Measured at an unlisted temperature: a = 8.183 Å, b = 16.110 Å, c = 3.623 Å and β = 101.36° (Zhurnal Neorganicheskoi Khimii 48, 5, 2003; COD 1510887). The relaxed volume is 0.4% smaller. In the measured cell, the relaxed fractional coordinates put every atom within 0.05 Å of its measured place."], "notes_on_the_results": {"notes": ["Relaxed Ca₄LaO(BO₃)₃: space group Cm, 18 atoms in the primitive cell, 12.96 Å³ per atom, 3.50 g/cm³", "Neighbours: Ca1 has 6 O at 2.31 to 2.42 Å [CaO₆ octahedron, angles 80 to 100°]. Ca2 has 8 O (6 at 2.33 to 2.54 and 2 at 2.95 to 3.01 Å). La has 6 O at 2.30 to 2.55 Å [LaO₆ octahedron, uneven bonds, angles 74 to 105°; 2 more O at 3.13 Å]. B1 and B2 have 3 O at 1.37 to 1.38 Å. O1 has 2 La at 2.30 and 2.32 Å and 2 Ca at 2.31 Å. O2 has 1 B at 1.38 Å, 2 La at 2.45 and 2.55 Å and 2 Ca at 2.95 Å. O3 and O5 have 1 B at 1.37 to 1.38 Å and 3 Ca at 2.33 to 2.54 Å. O4 has 1 B at 1.37 Å and 4 Ca (3 at 2.34 to 2.54 and 1 at 3.01 Å). O6 has 1 B at 1.38 Å, 2 Ca at 2.34 and 2.36 Å and 1 La at 2.52 Å. The shortest Ca–B distance is 2.74 Å, Ca–Ca 3.60 Å, La–La 3.63 Å and Ca–La 3.81 Å.", "Formation energy: −3.094 eV per atom, from fcc Ca (space group Fm-3m), double hcp La (space group P6_3/mmc), α-rhombohedral B (space group R-3m) and O₂ molecules.", "Magnetism: no moments.", "r²SCAN had relaxed the crystal to 12.92 Å³ per atom.", "Band gap (PBE0): 6.75 eV, direct, at Γ. On this structure r²SCAN's gap is 4.91 eV, and direct."]}, "run_times": {"this_calculation": ["r²SCAN single point, 2 runs (18 atoms): 9 s (15 k-points) and 32 s (48 k-points, spin-polarised) on 4 vCPUs (Intel Xeon).", "r²SCAN single point, 2 runs (18 atoms, 192 k-points): 10 to 17 s each on 16 vCPUs (AMD EPYC).", "r²SCAN relaxation (18 atoms, 48 k-points, 6 steps): 7 s on 16 vCPUs (AMD EPYC).", "PBE0 relaxation (18 atoms, 15 k-points, 5 steps): 19 s on 16 vCPUs (AMD EPYC).", "r²SCAN single point with band energies (18 atoms, 48 k-points, bands at 94 k-points): 10 s on 16 vCPUs (AMD EPYC).", "r²SCAN single point with band energies (18 atoms, 48 k-points, bands at 5 k-points): 26 s on 4 vCPUs (Intel Xeon).", "PBE0 single point (18 atoms, 24 k-points): 17 s on 16 vCPUs (Intel Xeon).", "Together these used 26 vCPU-minutes."]}}